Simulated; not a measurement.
{"formula": "Ho6WO12", "space_group": "R-3", "property": "Bader charges", "method": {"name": "r²SCAN, with Bader's analysis of the density", "program": "our DFT code", "known_error": "In our tests on ten compounds of lanthanides with 4f in the core, our DFT code's charge on the lanthanide was 0.03 to 0.08 e higher than VASP's, and no other element's differed by more."}, "notes": ["Sites are numbered by element in the order of the structure's list, and are given only where an element's atoms differ by 0.05 e or more.", "A Bader charge is not an oxidation state: in a salt it's usually smaller, and in an alloy it also counts how the atoms share the space.", "Our own script averages the atoms' charges, and gives any maximum of the density on a bond between two like atoms of a non-metal or metalloid to those atoms.", "The values leave out spin–orbit coupling.", "The remaining notes are on the crystal's structure and ground state.", "Ho is calculated as trivalent, with its 4f electrons held in the core, so their moment and levels are left out. Its PAW file is pslibrary's, regenerated with an added f projector that was set by agreement with VASP.", "The gap in r²SCAN is usually too narrow, but the 4f levels that are left out, above all Pr's and Tb's, can really lie inside a wide gap, and make the real one narrower still.", "With spin–orbit coupling a gap in r²SCAN is usually too narrow, so it needn't be nearer the real one than the gap without.", "The ground state's values with spin–orbit coupling are our DFT code's without it, plus the changes that VASP finds in r²SCAN, since our DFT code can't add it with our PAW files that hold 4f electrons in the core."], "caution": "The crystal's structure or ground state is in some doubt; see the notes after the results.", "structure": {"cell": {"a": 9.699, "c": 9.251}, "sites": [["Ho", "18f", 0.0416, 0.2547, 0.643], ["W", "3a", 0, 0, 0], ["O", "18f", 0.0323, 0.2227, 0.3999], ["O", "18f", 0.037, 0.1835, 0.8872]], "relaxed_in": "r²SCAN", "starting_structure": "a measured one from the Crystallography Open Database"}, "values": {"mean_charges_e": {"Ho": 2.2, "W": 3.17, "O": -1.36}, "charges_of_unlike_sites_e": {"O1": -1.42, "O2": -1.31}, "mean_basin_volumes_Å3": {"Ho": 13.0, "W": 8.7, "O": 13.7}}, "ground_state": {"method": "r²SCAN", "program": "our DFT code", "energy_above_hull_meV_per_atom": 0, "magnetic_order_without_4f_moments": "none"}, "notes_on_the_results": {"notes": ["The remaining notes are on the crystal's structure and ground state.", "The ground state's band edges weren't searched for again with spin–orbit coupling, so its gap with that may be too wide."]}, "run_times": {"this_property": ["Our DFT code, r²SCAN single point with Bader charges (19 atoms, 160 k-points): 30 s on 4 vCPUs (AMD EPYC)."]}}